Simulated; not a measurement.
{"what": "The passage of one Hf atom through monolayer h-BN with no defect.", "series": ["Metals through monolayer h-BN with no defect (the metal changes)", "Hf through openings in monolayer h-BN (the opening changes)", "Hf through sheets with no defect (the sheet changes)"], "method": "Plane-wave PAW DFT in our DFT code, with a smooth cutoff about 510 eV, Gaussian smearing of 0.01 eV, a dipole correction and a search for lower electronic states at each minimum and top. Structures, and every value that names no other method, are from r²SCAN+rVV10 on Γ alone, at its own lattice constant. The values of HSE06+rVV10, rev-vdW-DF2, RPBE are single points at those structures, and not their own minima or saddles. HSE06's rVV10 has our DFT code's own fitted damping. RPBE has no dispersion. The periodic cell is neutral, with one guest, and the sheet free-standing, with no substrate, metal film or field. Energies are static, with no zero-point or thermal terms, and with collinear spin and no spin–orbit coupling.", "search": "The learned potential PET-MAD-S 1.6 proposed the structures: it dropped the atom on up to ten spots of each face (or of one, where they're alike) and put it at 16 random places in the sheet, all within 2.3 Å of the cell's middle, and relaxed 5 ways through, of which 2 had their minima relaxed in DFT. The minima and tops given here were then relaxed in r²SCAN+rVV10, with every atom free and the cell fixed, the tops by a climbing elastic band. The atom was also dropped on any of the usual sites that those lacked in r²SCAN+rVV10 itself. The path is the lowest over all those hops, which may be joined through copies by symmetry. Hops that looked far lower than the highest weren't climbed. No path was tried on which the atom stays behind in place of one of the sheet's, so a lower route may exist.", "lab_check": "The barriers are unchecked, as we found no measured one for a metal's passage through a known opening. Against related measurements, mostly on supported sheets or bulk crystals, r²SCAN+rVV10 missed two of our marks. Taking a top under the free atom's energy plus 0.3 eV as passable, it gave 4 of 5 reported outcomes (3 of them inferred with DFT's help), but not the only one that was blocked, Au at bilayer silica. For K on graphene it gave a binding 46% (0.46 eV) stronger, and a height just over 7% lower, than those on graphite, against marks of 25% and 7%. It met our marks on 6 bond lengths in graphene's holes (1.2% off on average; 4 are EXAFS fits of N-doped carbon powders) and on adatoms' sites and magnetism (5 of 6 right, but not Co's site).", "known_errors": "The search can miss a lower path or minimum. A second one, with other random starts and twice the effort, moved 5 of 58 random cases' barriers by over 0.1 eV: one down by 0.4 eV (53%), and four up by 8 to 14%. Another learned potential led DFT to a barrier over 0.1 eV lower in 2 of 27 (by 4 to 5%), and to such a deeper minimum in 1 of 28 (by 7% of its binding). Cells about twice as large moved 10 barriers by 0.05 eV on average (1.5% of their mean, but 45% of the smallest), and their binding energies by up to 7%, though the cases that depend most on the k-mesh weren't among them. In 4 cases VASP, on the same structures, differed by up to 0.02 eV in the barrier (at most 8%) and up to 0.13 eV in the binding energy (29% of that one).", "definitions": "A minimum counts if the guest has pulled none of the sheet's atoms from its place, or else only where no other was found. A landing is the lowest such one that an atom dropped from that side relaxed into, which can lie within the sheet, or at which the proposed paths stopped at over 0.5 Å from the middle on that side, if the way from there has the same top. A barrier is the path's top over that landing, so it leaves out the energy to get away again afterwards. The binding energy is the free atom's and the empty sheet's, less that of the deepest minimum that counts, which needn't lie on the path. A height is over the sheet's middle plane, as that lies about the atom. The solid metal is hcp Hf.", "empty_sheet": {"cell": "B36N36", "unstrained_lattice_constant_A": 2.499, "faces_are_alike": true, "widest_straight_channel_radius_to_the_nuclei_A": 1.44, "buckling_A": 0.01, "cell_moment_muB": {"r²SCAN+rVV10": 0.0, "HSE06+rVV10": 0.0, "rev-vdW-DF2": 0.0, "RPBE": 0.0}, "highest_filled_and_lowest_empty_level_from_the_upper_vacuum_eV": {"r²SCAN+rVV10": [-6.04, -0.84], "HSE06+rVV10": [-6.58, -1.03]}}, "free_atom_moment_muB": {"r²SCAN+rVV10": 2.0, "HSE06+rVV10": 2.0, "rev-vdW-DF2": 2.0, "RPBE": 2.0}, "energies": {"barrier_from_above_eV": {"r²SCAN+rVV10": 3.6, "HSE06+rVV10": 4.06, "rev-vdW-DF2": 3.59, "RPBE": 3.3}, "binding_energy_eV": {"r²SCAN+rVV10": 0.86, "HSE06+rVV10": 0.78, "rev-vdW-DF2": 0.77, "RPBE": 0.12}, "top_over_the_free_atom_eV": {"r²SCAN+rVV10": 2.74, "HSE06+rVV10": 3.28, "rev-vdW-DF2": 2.82, "RPBE": 3.18}, "deepest_minimum_over_the_solid_metal_eV": {"r²SCAN+rVV10": 5.82}, "top_over_the_solid_metal_eV": {"r²SCAN+rVV10": 9.43}}, "agreement": {"barrier_from_above": "The 4 functionals span 0.76 eV (21% of r²SCAN+rVV10's value), and agree on the sign.", "binding_energy": "The 4 functionals span 0.74 eV (86% of r²SCAN+rVV10's value), and agree on the sign.", "top_over_the_free_atom": "The 4 functionals span 0.54 eV (20% of r²SCAN+rVV10's value), and agree on the sign."}, "rates": {"about": "log₁₀ of the passages a second of an atom at the upper landing, by Arrhenius's law with an assumed, and not calculated, attempt frequency of 10¹³ per second. It leaves out getting away on the far side, and the atom's leaving by easier ways.", "at_100_C": {"r²SCAN+rVV10": -35.6, "HSE06+rVV10": -41.8, "rev-vdW-DF2": -35.5, "RPBE": -31.6, "spread_in_decades": 10.3}, "at_400_C": {"r²SCAN+rVV10": -14.0, "HSE06+rVV10": -17.4, "rev-vdW-DF2": -13.9, "RPBE": -11.7, "spread_in_decades": 5.7}}, "landing_from_above": {"height_A": 2.11, "nearest_neighbours_A": {"N": [2.54, 2.54, 2.54], "B": [2.56, 2.56, 2.57]}, "guest_hirshfeld_moment_muB": 1.26, "guest_bader_charge_e": 0.41, "largest_move_of_a_sheet_atom_A": 0.06, "cell_moment_muB": {"r²SCAN+rVV10": 2.0, "HSE06+rVV10": 2.0, "rev-vdW-DF2": 2.0, "RPBE": 2.0}, "highest_filled_and_lowest_empty_level_from_the_upper_vacuum_eV": {"r²SCAN+rVV10": [-3.79, -2.32], "HSE06+rVV10": [-4.0, -2.07]}}, "top_of_the_path": {"height_A": 1.29, "nearest_neighbours_A": {"N": [1.99, 2.0, 2.18], "B": [2.28]}, "guest_hirshfeld_moment_muB": 0.79, "guest_bader_charge_e": 1.87, "sheet_bonds_opened": ["B–N from 1.44 to 3.66 Å", "B–N from 1.44 to 2.14 Å", "B–N from 1.44 to 3.65 Å"], "largest_move_of_a_sheet_atom_A": 3.29, "cell_moment_muB": {"r²SCAN+rVV10": 2.0, "HSE06+rVV10": 2.0, "rev-vdW-DF2": 2.0, "RPBE": 2.0}, "highest_filled_and_lowest_empty_level_from_the_upper_vacuum_eV": {"r²SCAN+rVV10": [-3.89, -2.91], "HSE06+rVV10": [-4.11, -2.68]}, "energy_of_bending_the_sheet_alone_eV": 14.16}, "path": {"about": "From above to below, in r²SCAN+rVV10. Energies count from the landing from above, and the images' include the smearing's entropy.", "steps": [{"minimum_eV": 0.0, "height_A": 2.11, "nearest_neighbours_A": {"N": [2.54, 2.54, 2.54], "B": [2.56, 2.56, 2.57]}}, {"hop": "climbed", "top_eV": 2.8, "images_height_A": [2.11, 2.18, 1.82, 1.61, 1.35], "images_eV": [0.0, 0.23, 2.8, 2.07, 2.09], "images_cell_moment_muB": [2.0, 2.0, 2.0, 2.0, 2.0]}, {"minimum_eV": 2.09, "height_A": 1.35, "nearest_neighbours_A": {"N": [1.99, 1.99, 2.15], "B": [2.17]}}, {"hop": "climbed", "top_eV": 3.6, "images_height_A": [1.35, 1.29, 0.57, 0.3, -0.79, -1.8, -1.94, -2.25, -2.11], "images_eV": [2.09, 3.6, 1.94, 2.08, 3.07, 3.12, 0.94, 0.12, 0.0], "images_cell_moment_muB": [2.0, 2.0, 0.0, 0.0, 0.0, 0.0, 2.0, 2.0, 2.0], "its_dips_relaxed": [{"minimum_eV": 1.94, "height_A": 0.58, "nearest_neighbours_A": {"N": [1.99, 2.0, 2.29], "B": [2.35, 2.43, 2.72]}}]}, {"minimum_eV": 0.0, "height_A": -2.11, "nearest_neighbours_A": {"N": [2.54, 2.54, 2.54], "B": [2.56, 2.56, 2.57]}}], "higher_paths_tops_eV": [4.67]}, "structures": {"about": "Cartesian positions in Å, from r²SCAN+rVV10, of the guest and of 24 of the sheet's atoms about its way.", "cell": [[14.996, 0.0, 0.0], [-7.498, 12.987, 0.0], [0.0, 0.0, 14.0]], "empty": ["B 0.00 1.44 0.00", "N 1.25 0.72 0.00", "B -1.25 3.61 0.00", "N 0.00 2.89 0.00", "B 2.50 -2.89 0.00", "B 1.25 -0.72 0.00", "N 2.50 -1.44 0.00", "B 2.50 1.44 0.00", "N 3.75 0.72 0.00", "B 1.25 3.61 0.00", "N 2.50 2.89 0.00", "B 3.75 -0.72 0.00", "N -3.75 0.72 0.00", "B -2.50 -2.89 0.00", "N -1.25 -3.61 0.00", "B -3.75 -0.72 0.00", "N -2.50 -1.44 0.00", "B -2.50 1.44 0.00", "N -1.25 0.72 0.00", "N -2.50 2.89 0.00", "B 0.00 -2.89 0.00", "N 1.25 -3.61 0.00", "B -1.25 -0.72 0.00", "N 0.00 -1.44 0.00"], "landing_from_above": ["Hf -0.01 0.00 2.12", "B 0.00 1.47 0.02", "N 1.25 0.72 0.03", "B -1.25 3.62 -0.01", "N 0.00 2.91 -0.04", "B 2.51 -2.89 -0.01", "B 1.28 -0.74 0.03", "N 2.52 -1.45 -0.04", "B 2.51 1.45 0.03", "N 3.75 0.72 0.01", "B 1.25 3.62 -0.02", "N 2.50 2.89 0.01", "B 3.76 -0.73 -0.02", "N -3.75 0.72 0.01", "B -2.51 -2.89 -0.03", "N -1.25 -3.61 0.00", "B -3.76 -0.73 -0.03", "N -2.52 -1.45 -0.06", "B -2.51 1.45 0.03", "N -1.25 0.72 0.03", "N -2.50 2.89 0.02", "B 0.00 -2.90 0.03", "N 1.25 -3.61 0.02", "B -1.28 -0.74 0.02", "N 0.00 -1.44 0.03"], "top_of_the_path": ["Hf 0.89 -0.67 1.94", "B -0.02 1.51 0.38", "N 1.24 0.92 0.78", "B -1.28 3.63 -0.03", "N -0.03 2.92 0.07", "B 2.48 -2.91 0.05", "B 2.70 -1.80 2.75", "N 2.90 -1.38 1.48", "B 2.49 1.52 0.42", "N 3.74 0.75 0.36", "B 1.23 3.63 0.00", "N 2.49 2.92 0.07", "B 3.84 -0.69 0.58", "N -3.77 0.73 -0.06", "B -2.54 -2.88 -0.19", "N -1.29 -3.62 -0.16", "B -3.78 -0.71 -0.14", "N -2.54 -1.43 -0.10", "B -2.52 1.45 0.08", "N -1.26 0.73 0.29", "N -2.52 2.89 0.00", "B -0.07 -2.91 0.12", "N 1.21 -3.60 0.08", "B -1.32 -0.74 0.21", "N -0.15 -1.54 0.49"]}, "run_times": ["relaxation with r²SCAN+rVV10 in our DFT code (2 atoms): 4 s on 8 vCPUs (AMD EPYC).", "starting structures, relaxed by the learned potential PET-MAD-S 1.6 (72 atoms): 69 s on 4 vCPUs (AMD EPYC).", "r²SCAN+rVV10 relaxations in our DFT code, with searches for lower electronic states, 10 runs (72 to 73 atoms): 25 to 582 s each on 16 vCPUs (AMD EPYC, Intel Xeon).", "a search for resting places and paths, by the learned potential PET-MAD-S 1.6 (73 atoms): 810 s on 8 vCPUs (AMD EPYC).", "r²SCAN+rVV10 climbing elastic band in our DFT code, with a search for lower electronic states at its top, 3 runs (73 atoms): 1,820 to 3,337 s each on 16 vCPUs (AMD EPYC, Intel Xeon).", "single points in our DFT code, with searches for lower electronic states, by r²SCAN+rVV10, rev-vdW-DF2, RPBE, 4 runs (1 to 73 atoms): 52 to 248 s each on 16 vCPUs (AMD EPYC).", "HSE06+rVV10 single point in our DFT code, started from r²SCAN+rVV10's, with searches for lower electronic states, 4 runs (1 to 73 atoms): 15 to 35 s each on one H200.", "single points in our DFT code, with searches for lower electronic states, by r²SCAN+rVV10 (72 atoms): 200 s on 16 vCPUs (AMD EPYC).", "r²SCAN+rVV10 relaxation of the solid metal in our DFT code (2 atoms): 15 s on 8 vCPUs (AMD EPYC)."]}